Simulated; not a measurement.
{"material": "amorphous Si₈₂La₁₃Sr₅ oxynitride with 66% N", "family": "silicate glasses and oxynitrides", "design": {"base": "Si", "second": "La", "second_percent": 13, "third": "Sr", "third_percent": 5, "fourth": null, "fourth_percent": 0, "nitrogen": 66}, "nominal_atomic_percent": {"La": 5.38, "N": 38.7, "O": 19.93, "Si": 33.92, "Sr": 2.07}, "method": "One cell of this glass, which learned potentials quenched from the melt and DFT then relaxed. One cell's values scatter about the glass's. Springs kept the hot anions from pairing. So fast a quench leaves more disorder than a real glass has, and the composition may really crystallise or unmix. VASP then calculated the cells in r²SCAN+rVV10 at one k-point, without spin. A cell counts as relaxed if no force is over 0.15 eV/Å. A learned potential proposes how the ions follow a strain or a field, and directions in which it slides are pinned. That can leave one cell's modulus a fifth too high. The moduli are Voigt's averages, an upper bound. Neighbours are counted within 1.32 times the cation's usual distance to its three nearest anions, and their means are over the cations. The mean bond length averages each kind of bond's median. The formation energy is from the elements' crystals and molecules, whose runs had their own cutoff and k-meshes, with no correction. The electrons' responses are plain r²SCAN's. The spectrum is of independent electrons on a finer mesh, with the empty bands raised by HSE06's shift. Tauc's line is fitted where α is 30,000 to 200,000 per cm, and no gap is given where it ends well below the cells' lowest transitions. The index is at 633 nm, from ε∞ in a finite field, with that spectrum's dispersion.", "check_against_measurements": {"summary": "Against measurements on dense films and bulk glasses of oxides and oxynitrides, this method's mean error, and its root-mean-square error in a change, were: density 1% low and 5% (45 cases); Young's modulus 18% low and 21% (29 cases); index 1% high and 3% (34 cases); dielectric constant κ 3% low and 37% (76 cases); Tauc gap 13% low and 23% (31 cases, and 1 with no value). Over amorphous materials of all sorts, they were 1% high and 2% for 50 bond lengths, and 1% high and 13% for 53 coordination numbers. No formation energy or thermal conductivity was compared.", "properties": {"density": {"bar": "met", "least_change_taken_as_resolved": "12%"}, "Young's modulus": {"bar": "missed, with an error in a change of 21% (23% among films), against a bar of 11% and 64% for predicting no change", "least_change_taken_as_resolved": "26%"}, "refractive index": {"bar": "missed, with an error in a change of 4.1% among films, against a bar of 3.5% and 19% for predicting no change", "least_change_taken_as_resolved": "7%"}, "dielectric constant κ": {"bar": "missed, with an error in a change of 37% (45% among films), against a bar of 15% and 90% for predicting no change", "least_change_taken_as_resolved": "45%"}, "Tauc gap": {"bar": "missed, with an error in a change of 23%, against a bar of 9% and 39% for predicting no change", "least_change_taken_as_resolved": "26%"}, "mean bond length": {"bar": "missed, with an error in a change of 2.7% among films, against a bar of 2% and 22% for predicting no change", "least_change_taken_as_resolved": "4%"}, "mean coordination number": {"bar": "missed, with an error in a change of 13% (15% among films), against a bar of 10% and 69% for predicting no change", "least_change_taken_as_resolved": "17%"}}}, "atoms_in_the_cell": {"La": 5, "N": 37, "O": 20, "Si": 33, "Sr": 2}, "density_g_per_cm3": 3.512, "youngs_modulus_gpa": 147.015, "mean_coordination": 4.525, "mean_bond_length_angstrom": 1.959, "formation_energy_ev_per_atom": -1.799, "bulk_modulus_gpa": 102.678, "shear_modulus_gpa": 58.276, "failures": [], "structure_from_the_learned_potential": {"cubic_cell_side_angstrom": 10.771, "positions_angstrom": {"La": [[8.698, 4.777, 7.964], [9.35, 9.014, 9.797], [9.305, 3.211, 4.397], [5.713, 0.493, 10.659], [8.846, 10.005, 2.394]], "N": [[9.174, 5.217, 2.242], [10.333, 8.698, 1.108], [1.571, 9.952, 10.366], [3.56, 1.09, 0.341], [7.763, 10.594, 6.979], [2.356, 8.833, 7.744], [4.835, 3.172, 1.718], [10.2, 2.634, 2.187], [2.403, 7.079, 4.436], [0.022, 4.655, 5.924], [5.934, 9.809, 2.115], [6.781, 8.951, 9.091], [6.499, 4.998, 1.628], [4.601, 5.165, 4.459], [6.242, 0.226, 4.761], [4.123, 1.049, 3.09], [8.614, 6.778, 6.403], [6.011, 2.022, 7.058], [2.249, 7.246, 10.485], [5.071, 10.213, 7.179], [9.306, 3.293, 10.415], [6.57, 4.256, 8.813], [7.239, 2.043, 1.128], [3.686, 9.714, 4.245], [9.471, 0.56, 4.72], [4.266, 5.151, 10.49], [2.861, 0.728, 8.454], [7.67, 7.654, 1.705], [8.229, 8.949, 4.518], [3.578, 5.872, 1.978], [5.089, 7.628, 0.453], [7.179, 6.263, 4.082], [3.563, 1.201, 5.835], [1.084, 9.428, 5.061], [1.023, 1.98, 10.489], [6.972, 3.412, 3.769], [4.081, 9.223, 9.47]], "O": [[6.594, 4.576, 6.143], [10.363, 9.017, 7.401], [2.068, 2.964, 7.196], [2.223, 5.457, 6.699], [6.433, 8.156, 6.298], [2.158, 2.574, 2.098], [0.566, 7.202, 6.315], [4.416, 4.465, 7.693], [1.916, 8.835, 2.37], [0.427, 4.536, 0.483], [9.876, 6.86, 8.713], [9.017, 0.346, 0.121], [0.852, 0.745, 6.612], [1.461, 1.044, 4.178], [8.687, 2.536, 7.005], [1.801, 4.871, 3.975], [5.194, 6.764, 8.668], [0.425, 4.171, 8.614], [7.562, 1.466, 9.219], [0.66, 0.284, 1.849]], "Si": [[5.153, 10.466, 3.475], [1.057, 8.792, 6.638], [3.606, 6.613, 0.418], [0.334, 0.252, 5.104], [1.287, 5.808, 5.324], [7.685, 6.05, 2.369], [0.245, 3.416, 10.043], [2.315, 8.732, 3.985], [5.247, 0.808, 6.118], [9.885, 7.385, 7.186], [5.393, 8.115, 9.589], [2.249, 0.82, 10.088], [2.308, 1.426, 7.005], [0.972, 9.584, 1.198], [3.26, 5.673, 3.653], [3.641, 2.002, 1.772], [2.427, 8.637, 9.617], [0.781, 1.892, 1.545], [9.756, 3.997, 1.276], [8.008, 10.458, 5.241], [5.144, 5.127, 9.069], [7.619, 1.486, 7.568], [6.572, 9.38, 7.428], [8.388, 1.852, 10.674], [3.644, 10.016, 8.024], [3.042, 0.629, 4.312], [7.661, 7.513, 5.223], [6.548, 3.253, 2.124], [4.835, 4.788, 1.298], [6.241, 4.804, 4.498], [6.17, 8.268, 1.559], [1.157, 4.263, 7.125], [5.85, 3.703, 7.331]], "Sr": [[4.277, 6.783, 6.365], [0.703, 6.527, 1.816]]}}, "structure_relaxed_by_dft": {"cubic_cell_side_angstrom": 10.76, "positions_angstrom": {"La": [[8.704, 4.778, 7.965], [9.362, 8.994, 9.798], [9.285, 3.224, 4.419], [5.675, 0.502, 10.607], [8.793, 10.038, 2.38]], "N": [[9.164, 5.228, 2.225], [10.303, 8.687, 1.128], [1.543, 9.927, 10.353], [3.539, 1.053, 0.351], [7.768, 10.587, 6.982], [2.354, 8.817, 7.725], [4.84, 3.15, 1.683], [10.192, 2.637, 2.208], [2.415, 7.078, 4.448], [0.023, 4.655, 5.935], [5.948, 9.824, 2.092], [6.781, 8.951, 9.102], [6.494, 4.978, 1.623], [4.587, 5.149, 4.468], [6.248, 0.212, 4.762], [4.139, 1.07, 3.1], [8.592, 6.757, 6.403], [6.02, 2.026, 7.043], [2.233, 7.234, 10.482], [5.083, 10.207, 7.193], [9.299, 3.284, 10.415], [6.564, 4.247, 8.804], [7.243, 2.014, 1.139], [3.703, 9.701, 4.214], [9.456, 0.561, 4.696], [4.249, 5.141, 10.475], [2.848, 0.725, 8.45], [7.658, 7.649, 1.688], [8.234, 8.933, 4.521], [3.575, 5.857, 1.975], [5.077, 7.626, 0.454], [7.16, 6.259, 4.068], [3.557, 1.169, 5.842], [1.093, 9.431, 5.04], [1.008, 1.964, 10.493], [6.958, 3.399, 3.767], [4.069, 9.216, 9.463]], "O": [[6.597, 4.582, 6.138], [10.351, 9.009, 7.377], [2.073, 2.971, 7.183], [2.215, 5.478, 6.72], [6.435, 8.147, 6.302], [2.161, 2.579, 2.087], [0.543, 7.203, 6.256], [4.407, 4.46, 7.681], [1.918, 8.813, 2.361], [0.435, 4.524, 0.494], [9.894, 6.85, 8.693], [9.001, 0.337, 0.092], [0.841, 0.758, 6.595], [1.471, 1.052, 4.163], [8.7, 2.54, 7.0], [1.784, 4.88, 3.972], [5.189, 6.759, 8.67], [0.433, 4.163, 8.617], [7.553, 1.485, 9.201], [0.662, 0.28, 1.859]], "Si": [[5.168, 10.466, 3.457], [1.064, 8.792, 6.614], [3.595, 6.606, 0.416], [0.331, 0.262, 5.081], [1.286, 5.817, 5.334], [7.671, 6.053, 2.353], [0.25, 3.406, 10.043], [2.327, 8.726, 3.978], [5.251, 0.803, 6.113], [9.869, 7.383, 7.163], [5.389, 8.116, 9.593], [2.226, 0.799, 10.082], [2.307, 1.427, 7.001], [0.96, 9.568, 1.204], [3.255, 5.665, 3.648], [3.638, 1.988, 1.771], [2.416, 8.621, 9.613], [0.778, 1.891, 1.562], [9.746, 3.988, 1.288], [8.0, 10.443, 5.239], [5.138, 5.118, 9.064], [7.623, 1.484, 7.552], [6.582, 9.371, 7.435], [8.372, 1.846, 10.661], [3.641, 10.007, 8.013], [3.05, 0.63, 4.305], [7.655, 7.499, 5.213], [6.547, 3.236, 2.118], [4.827, 4.769, 1.286], [6.229, 4.795, 4.491], [6.152, 8.26, 1.57], [1.16, 4.265, 7.129], [5.849, 3.704, 7.321]], "Sr": [[4.283, 6.781, 6.371], [0.676, 6.521, 1.812]]}}, "run_times": ["melt and quench on the learned potential PET-MAD-S 1.6 (with VASP's single points, to correct its pressure), 6 runs (97 to 104 atoms): 5,416 to 6,244 s each on 4 vCPUs (AMD EPYC).", "r²SCAN+rVV10 relaxation in VASP, 6 runs (97 to 104 atoms): 284 to 1,368 s each on 16 vCPUs (AMD EPYC, Intel Xeon).", "r²SCAN response to a field in VASP, 4 runs (97 to 104 atoms): 1,007 to 2,039 s each on 16 vCPUs (AMD EPYC, Intel Xeon).", "r²SCAN+rVV10 force constants in VASP, 4 runs (97 to 104 atoms): 597 to 833 s each on 16 vCPUs (AMD EPYC).", "r²SCAN+rVV10 elastic constants in VASP, 6 runs (97 to 104 atoms): 666 to 1,112 s each on 16 vCPUs (AMD EPYC, Intel Xeon).", "HSE06 levels in VASP, 4 runs (97 to 104 atoms): 154 to 226 s each on 16 vCPUs (AMD EPYC).", "r²SCAN optical spectrum in VASP, 4 runs (97 to 104 atoms): 567 to 1,106 s each on 16 vCPUs (AMD EPYC, Intel Xeon)."]}